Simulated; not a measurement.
{"molecule": "WSCl", "what": "How chlorosulfidotungsten ionises, takes up an electron and breaks into ions, in the gas", "formula": "ClSW", "about": "Each species is calculated as one molecule in vacuum, in its lowest form found. Molecules are chosen to fill series, and some have never been made.", "series": ["The ions of WSClₙ, in the gas", "Ions by the loss of S from WSClₙ, in the gas", "Ions by the loss of Cl from WSClₙ, in the gas"], "method": {"program": "PySCF 2.15.1, with density fitting. Our own code converges most of its orbitals, by direct minimisation, moves the atoms, and does some of its sums in a faster order.", "structures": "Relaxed in ωB97X-D3(BJ) and def2-TZVP (def2-SVP on C and H past 12 atoms), with core potentials beyond Kr, and with diffuse s and p functions for an anion. Differences of its forces gave the harmonic vibrations. Hirshfeld's charges and spins rest on spherical, spin-restricted Hartree–Fock atoms in their ground configurations, with fractional fillings.", "search": "A neutral's shapes, conformers and spins were searched with the learned potential OrbMol-v2, and then with DFT. Each ion was relaxed in its likely spins, first in def2-SVP, from the neutral's structure, from forms that the potential proposed and, with up to 8 atoms, from stretched and bent ones. It's the lowest form that any start reached, even if its bonds changed. Other isomers weren't searched for, and may lie lower.", "energies": "Differences of single points on those structures, with all electrons and scalar relativity (X2C), in x2c-TZVPPall with diffuse s, p and d functions (on H, x2c-TZVPall with a diffuse s). Each electronic state is the lowest found in ωB97X-D3(BJ), and the other methods start from it. Open shells are unrestricted, and so is a singlet where that was found to lower it. The main method is ωB97M-V, whose VV10 term is added after convergence, and B2GP-PLYP is a double hybrid. Each species has the spin that is lowest in ωB97M-V, unless all three other functionals put another lower. PBE0, and r²SCAN more so, tend to spread a hole or an extra electron too widely, which makes such ions too stable. An anion counts only if it holds its electron, in ωB97M-V and at its own structure, since the energy of one that doesn't depends on the basis.", "CCSD(T)": "On BHandHLYP's determinant of the same state, in x2c-QZVPPall with diffuse s to f functions (on H, x2c-TZVPPall with diffuse s and p). The empty orbitals are cut to the natural ones with fillings over about 10⁻⁴, and MP2 adds the rest. The valence is correlated, with the outer core of groups 1 to 12 and the filled d shell of groups 13 and 14. It isn't extrapolated to a complete basis.", "shared_terms": "Every method's value includes the same spin–orbit shift, from two-component X2C with Boettger's screening, in a split-valence basis, with 30% exact and 70% non-collinear Slater exchange, whose spin part is scaled where a transition metal's spin would otherwise change. In tests that scaling itself lowered a state by up to 0.14 eV (2% of an ionisation energy), and which states had it isn't recorded. The shift can also miss much of a degenerate level's lowering, which matters most in small radicals of heavy metals. Adiabatic values and thresholds are for 0 K, with the same unscaled zero-point energies. Vertical ones have none. An affinity is positive where the anion lies below the neutral.", "neutrals_whose_search_was_refined_in_PBE0-D3(BJ)_in_dft": ["WCl"]}, "checks_against_measurements": ["On 24 measured vertical ionisation energies of transition metals' compounds (d⁰ and d¹⁰ halides and oxides, metallocenes and two carbonyls), ωB97M-V is off by a mean of 0.22 eV (2.3%), which passes the limit of 5% that was set beforehand, as do its trends. It had no case like this one, so this counts as unchecked.", "On 23 measured adiabatic ionisation energies of transition metals' compounds (small oxides, carbonyls, Cp compounds and three monofluorides), ωB97M-V is off by a mean of 0.22 eV (2.9%), which passes the limit of 5% that was set beforehand, as do its trends. It had no case like this one, so this counts as unchecked.", "On 36 measured adiabatic electron affinities of transition metals' compounds (mostly oxides and carbonyls, with only two halides), ωB97M-V is off by a mean of 0.20 eV (9.8%), which passes the limit of 12% that was set beforehand, as do its trends. It had no case like this one, so this counts as unchecked.", "On 14 measured vertical detachment energies (two thirds of them of metal halides' closed-shell anions), ωB97M-V is off by a mean of 0.13 eV (2.7%), but that is too few to judge. It gave no value for 1 more. Its mean signed error is -2.0%, and its largest is 0.22 eV. Its differences between related molecules are 17% off, and 5 of the 5 that are clearly not zero have the right sign. The other methods' mean errors are PBE0-D3(BJ) 11.1% on 14, r²SCAN-D4 15.0% on 14, B2GP-PLYP-D3(BJ) 5.4% on 14, CCSD(T) 1.2% on 14.", "On 16 measured thresholds of dissociative ionisation (of halomethanes, three hydrides and three carbonyls), ωB97M-V is off by a mean of 0.25 eV (2.1%), which passes the limit of 3% that was set beforehand, as do its trends. It had no case like this one, so this counts as unchecked.", "Vertical affinities and the other thresholds have no check of their own."], "check_of_the_search": "120 of these molecules, of up to 25 atoms, were drawn at random and calculated again from other starts, with twice the search. Of 63 main-group ones, 59 kept their ionisation energies and adiabatic affinity within 0.05 eV (about 0.5% of an ionisation energy), and in 1 a value changed by over 0.2 eV or only one search found the ion. Of 57 with a transition metal, 54 kept their ionisation energies and adiabatic affinity within 0.05 eV (about 0.5% of an ionisation energy), and in none a value changed by over 0.2 eV or only one search found the ion.", "check_in_a_second_code": "Psi4 1.11 repeated ωB97M-V's single points for 56 small molecules drawn at random, from its own first guess and with no search for the electronic state. Of 99 adiabatic ionisation energies and affinities, 88 agree within 0.02 eV (about 0.2% of an ionisation energy, or 1% of an affinity), and 9 differ by over 0.1 eV. In 8 of those Psi4's total energies are the higher, as they would be if it stopped in a higher state. The median difference is 0.3 meV. ", "doubts": ["Some of these results are doubtful; see the notes after them."], "ionisation": {"vertical_ionisation_energy": {"eV": {"ωB97M-V": 8.97, "PBE0-D3(BJ)": 8.99, "r²SCAN-D4": 8.91, "B2GP-PLYP-D3(BJ)": 9.0, "CCSD(T)": 8.93}, "agreement": "They agree on its sign, and span 0.09 eV (1% of ωB97M-V's).", "of_which_eV": {"spin–orbit": -0.05}}, "adiabatic_ionisation_energy": {"eV": {"ωB97M-V": 8.29, "PBE0-D3(BJ)": 8.28, "r²SCAN-D4": 8.21, "B2GP-PLYP-D3(BJ)": 8.15, "CCSD(T)": 8.26}, "agreement": "They agree on its sign, and span 0.14 eV (2% of ωB97M-V's).", "of_which_eV": {"zero-point": 0.01, "spin–orbit": -0.03}}, "the_ion's_relaxation_from_the_neutral's_structure_in_ωB97M-V_eV": -0.71, "the_orbital_that_is_emptied_in_ωB97M-V": {"percent_on": {"W 5d": 59, "W 6s": 20, "S 3p": 11, "Cl 3p": 7}, "rms_radius_Å": 1.6, "without_that_electron_it_is_a": "triplet"}}, "attachment": {"vertical_electron_affinity": {"eV": {"ωB97M-V": 2.12, "PBE0-D3(BJ)": 1.78, "r²SCAN-D4": 1.62, "B2GP-PLYP-D3(BJ)": 1.98, "CCSD(T)": 1.98}, "agreement": "They agree on its sign, and span 0.50 eV (24% of ωB97M-V's).", "of_which_eV": {"spin–orbit": 0.09}}, "adiabatic_electron_affinity": {"eV": {"ωB97M-V": 2.25, "PBE0-D3(BJ)": 1.87, "r²SCAN-D4": 1.68, "B2GP-PLYP-D3(BJ)": 2.1, "CCSD(T)": 2.12}, "agreement": "They agree on its sign, and span 0.57 eV (25% of ωB97M-V's).", "of_which_eV": {"zero-point": 0.01, "spin–orbit": 0.07}}, "anion's_vertical_detachment_energy": {"eV": {"ωB97M-V": 2.36, "PBE0-D3(BJ)": 1.95, "r²SCAN-D4": 1.76, "B2GP-PLYP-D3(BJ)": 2.21, "CCSD(T)": 2.16}, "agreement": "They agree on its sign, and span 0.60 eV (25% of ωB97M-V's).", "of_which_eV": {"spin–orbit": 0.09}}, "the_ion's_relaxation_from_the_neutral's_structure_in_ωB97M-V_eV": -0.15, "the_extra_electron's_orbital_in_the_relaxed_anion_in_ωB97M-V": {"percent_on": {"W 6s": 56, "W 5d": 42}, "rms_radius_Å": 1.8, "without_that_electron_it_is_a": "quartet"}}, "breaking": {"a_threshold_is": "The least energy that an electron has to bring, for two parts at rest in their lowest forms. An ion can appear later than that, since no barrier or rate of breaking is calculated, and attachment happens only at the molecule's resonances, which aren't calculated either. A negative threshold means that the step gives out energy. To break a bond into neutrals or an ion pair, an electron usually has to excite the molecule first, which can take several eV more than the energy given. Only the breaks that are listed were calculated, and another, such as one within a ligand or the loss of H2 or HX, may need less.", "breaks": [{"parts": [{"species": "WCl", "name": "tungsten monochloride", "spins": {"WCl": "sextet", "WCl⁺": "quintet", "WCl⁻": "quintet"}, "in_ωB97M-V_eV": {"adiabatic ionisation energy": 7.91, "adiabatic electron affinity": 1.68}}, {"species": "S", "name": "sulfur atom", "spins": {"S": "triplet", "S⁺": "quartet", "S⁻": "doublet"}, "in_ωB97M-V_eV": {"adiabatic ionisation energy": 10.38, "adiabatic electron affinity": 2.13}}], "thresholds": [{"bond dissociation energy at 0 K": "WSCl → WCl + S", "eV": {"ωB97M-V": 5.46, "PBE0-D3(BJ)": 5.47, "r²SCAN-D4": 5.66, "B2GP-PLYP-D3(BJ)": 5.72, "CCSD(T)": 5.58}, "agreement": "They agree on its sign, and span 0.26 eV (5% of ωB97M-V's).", "of_which_eV": {"zero-point": -0.04, "spin–orbit": 0.02}}, {"dissociative ionisation": "e⁻ + WSCl → WCl⁺ + S + 2 e⁻", "eV": {"ωB97M-V": 13.36, "PBE0-D3(BJ)": 13.45, "r²SCAN-D4": 13.64, "B2GP-PLYP-D3(BJ)": 13.56, "CCSD(T)": 13.49}, "agreement": "They agree on its sign, and span 0.28 eV (2% of ωB97M-V's).", "of_which_eV": {"zero-point": -0.03, "spin–orbit": -0.09}, "dissociation_energy_of_WSCl⁺_into_these_in_ωB97M-V_eV": 5.07}, {"dissociative ionisation": "e⁻ + WSCl → WCl + S⁺ + 2 e⁻", "eV": {"ωB97M-V": 15.84, "PBE0-D3(BJ)": 15.87, "r²SCAN-D4": 16.03, "B2GP-PLYP-D3(BJ)": 15.98, "CCSD(T)": 15.83}, "agreement": "They agree on its sign, and span 0.20 eV (1% of ωB97M-V's).", "of_which_eV": {"zero-point": -0.04, "spin–orbit": 0.03}, "dissociation_energy_of_WSCl⁺_into_these_in_ωB97M-V_eV": 7.55}, {"dissociative attachment": "e⁻ + WSCl → WCl⁻ + S", "eV": {"ωB97M-V": 3.77, "PBE0-D3(BJ)": 4.13, "r²SCAN-D4": 4.38, "B2GP-PLYP-D3(BJ)": 4.17, "CCSD(T)": 3.91}, "agreement": "They agree on its sign, and span 0.61 eV (16% of ωB97M-V's).", "of_which_eV": {"zero-point": -0.05, "spin–orbit": -0.23}, "dissociation_energy_of_WSCl⁻_into_these_in_ωB97M-V_eV": 6.02}, {"dissociative attachment": "e⁻ + WSCl → WCl + S⁻", "eV": {"ωB97M-V": 3.33, "PBE0-D3(BJ)": 3.4, "r²SCAN-D4": 3.53, "B2GP-PLYP-D3(BJ)": 3.72, "CCSD(T)": 3.55}, "agreement": "They agree on its sign, and span 0.39 eV (12% of ωB97M-V's).", "of_which_eV": {"zero-point": -0.04, "spin–orbit": 0.01}, "dissociation_energy_of_WSCl⁻_into_these_in_ωB97M-V_eV": 5.58}, {"ion pair": "e⁻ + WSCl → WCl⁺ + S⁻ + e⁻", "eV": {"ωB97M-V": 11.24, "PBE0-D3(BJ)": 11.38, "r²SCAN-D4": 11.51, "B2GP-PLYP-D3(BJ)": 11.56, "CCSD(T)": 11.46}, "agreement": "They agree on its sign, and span 0.32 eV (3% of ωB97M-V's).", "of_which_eV": {"zero-point": -0.03, "spin–orbit": -0.11}}]}, {"parts": [{"species": "WS", "name": "tungsten monosulfide", "spins": {"WS": "triplet", "WS⁺": "quartet", "WS⁻": "quartet"}, "in_ωB97M-V_eV": {"adiabatic ionisation energy": 7.64, "adiabatic electron affinity": 1.6}}, {"species": "Cl", "name": "chlorine atom", "spins": {"Cl": "doublet", "Cl⁺": "triplet", "Cl⁻": "singlet"}, "in_ωB97M-V_eV": {"adiabatic ionisation energy": 12.99, "adiabatic electron affinity": 3.59}}], "thresholds": [{"bond dissociation energy at 0 K": "WSCl → WS + Cl", "eV": {"ωB97M-V": 4.64, "PBE0-D3(BJ)": 4.93, "r²SCAN-D4": 5.17, "B2GP-PLYP-D3(BJ)": 4.69, "CCSD(T)": 4.57}, "agreement": "They agree on its sign, and span 0.60 eV (13% of ωB97M-V's).", "of_which_eV": {"zero-point": -0.03, "spin–orbit": -0.29}}, {"dissociative ionisation": "e⁻ + WSCl → WS⁺ + Cl + 2 e⁻", "eV": {"ωB97M-V": 12.28, "PBE0-D3(BJ)": 12.23, "r²SCAN-D4": 12.32, "B2GP-PLYP-D3(BJ)": 12.21, "CCSD(T)": 12.12}, "agreement": "They agree on its sign, and span 0.20 eV (2% of ωB97M-V's).", "of_which_eV": {"zero-point": -0.03, "spin–orbit": -0.03}, "dissociation_energy_of_WSCl⁺_into_these_in_ωB97M-V_eV": 3.98}, {"dissociative ionisation": "e⁻ + WSCl → WS + Cl⁺ + 2 e⁻", "eV": {"ωB97M-V": 17.63, "PBE0-D3(BJ)": 17.9, "r²SCAN-D4": 18.2, "B2GP-PLYP-D3(BJ)": 17.57, "CCSD(T)": 17.48}, "agreement": "They agree on its sign, and span 0.72 eV (4% of ωB97M-V's).", "of_which_eV": {"zero-point": -0.03, "spin–orbit": -0.26}, "dissociation_energy_of_WSCl⁺_into_these_in_ωB97M-V_eV": 9.33}, {"dissociative attachment": "e⁻ + WSCl → WS⁻ + Cl", "eV": {"ωB97M-V": 3.05, "PBE0-D3(BJ)": 3.3, "r²SCAN-D4": 3.45, "B2GP-PLYP-D3(BJ)": 3.29, "CCSD(T)": 3.05}, "agreement": "They agree on its sign, and span 0.40 eV (13% of ωB97M-V's).", "of_which_eV": {"zero-point": -0.03, "spin–orbit": -0.36}, "dissociation_energy_of_WSCl⁻_into_these_in_ωB97M-V_eV": 5.3}, {"dissociative attachment": "e⁻ + WSCl → WS + Cl⁻", "eV": {"ωB97M-V": 1.06, "PBE0-D3(BJ)": 1.41, "r²SCAN-D4": 1.6, "B2GP-PLYP-D3(BJ)": 1.18, "CCSD(T)": 1.05}, "agreement": "They agree on its sign, and span 0.55 eV (52% of ωB97M-V's).", "of_which_eV": {"zero-point": -0.03, "spin–orbit": -0.25}, "dissociation_energy_of_WSCl⁻_into_these_in_ωB97M-V_eV": 3.31}, {"ion pair": "e⁻ + WSCl → WS⁺ + Cl⁻ + e⁻", "eV": {"ωB97M-V": 8.69, "PBE0-D3(BJ)": 8.71, "r²SCAN-D4": 8.75, "B2GP-PLYP-D3(BJ)": 8.7, "CCSD(T)": 8.6}, "agreement": "They agree on its sign, and span 0.15 eV (2% of ωB97M-V's).", "of_which_eV": {"zero-point": -0.03, "spin–orbit": 0.01}}]}], "notes": ["In ωB97M-V the lowest dissociative ionisation here is e⁻ + WSCl → WS⁺ + Cl + 2 e⁻, at 12.28 eV. It's the lowest in the other methods too.", "In ωB97M-V the lowest dissociative attachment here is e⁻ + WSCl → WS + Cl⁻, at 1.06 eV. It's the lowest in the other methods too."]}, "structures": [{"species": "WSCl", "spin": "quartet", "⟨S²⟩_in_ωB97M-V": 3.8, "spins_relaxed": ["doublet", "quartet"], "electronic_energies_of_other_low_spins_over_this_one_eV": {"doublet": {"ωB97M-V": 0.43, "PBE0-D3(BJ)": 0.56, "r²SCAN-D4": 0.41, "B2GP-PLYP-D3(BJ)": 0.43, "note": "This is a mixture of spins (⟨S²⟩ is 1.53 in ωB97M-V), so the pure doublet's gap may differ much."}}, "starts_relaxed": {"by the learned potential": 18, "by DFT": 10}, "in_ωB97X-D3(BJ)": {"parts": [{"part": "W", "count": 1, "Hirshfeld_charge_e": 0.39, "Hirshfeld_spin": 3.03}, {"part": "S", "count": 1, "distances_Å": {"W–S": 2.102}, "Hirshfeld_charge_e": -0.21, "Hirshfeld_spin": -0.09}, {"part": "Cl", "count": 1, "distances_Å": {"W–Cl": 2.284}, "Hirshfeld_charge_e": -0.18, "Hirshfeld_spin": 0.06}], "angles_degrees": {"Cl–W–S": [145]}, "zero_point_energy_eV": 0.064, "harmonic_wavenumbers_cm⁻¹": "72 390 578", "atoms_Å": "W 0.000 0.000 0.000; S -0.892 0.644 1.791; Cl 1.043 -1.741 -1.048"}}, {"species": "WSCl⁺", "spin": "triplet", "⟨S²⟩_in_ωB97M-V": 2.05, "spins_relaxed": ["singlet", "triplet", "quintet"], "electronic_energies_of_other_low_spins_over_this_one_eV": {"singlet": {"ωB97M-V": 0.29, "PBE0-D3(BJ)": 0.35, "r²SCAN-D4": 0.25, "B2GP-PLYP-D3(BJ)": 0.18, "note": "This is a mixture of spins (⟨S²⟩ is 0.96 in ωB97M-V), so the pure singlet's gap may differ much. It's probably about twice as large."}}, "starts_relaxed": {"by the learned potential": 60, "by DFT": 18}, "in_ωB97X-D3(BJ)": {"parts": [{"part": "W", "count": 1, "Hirshfeld_charge_e": 0.83, "Hirshfeld_spin": 2.05}, {"part": "S", "count": 1, "distances_Å": {"W–S": 2.043}, "Hirshfeld_charge_e": 0.12, "Hirshfeld_spin": -0.14}, {"part": "Cl", "count": 1, "distances_Å": {"W–Cl": 2.18}, "Hirshfeld_charge_e": 0.05, "Hirshfeld_spin": 0.09}], "angles_degrees": {"Cl–W–S": [110]}, "zero_point_energy_eV": 0.078, "harmonic_wavenumbers_cm⁻¹": "154 470 636", "atoms_Å": "W 0.000 0.000 0.000; S -0.723 0.024 1.911; Cl 0.907 -1.935 -0.430"}}, {"species": "WSCl⁻", "spin": "triplet", "⟨S²⟩_in_ωB97M-V": 2.04, "spins_relaxed": ["singlet", "triplet", "quintet"], "electronic_energies_of_other_low_spins_over_this_one_eV": {"singlet": {"ωB97M-V": 0.37, "PBE0-D3(BJ)": 0.27, "r²SCAN-D4": -0.09, "B2GP-PLYP-D3(BJ)": 0.29, "note": "This is a mixture of spins (⟨S²⟩ is 1.00 in ωB97M-V), so the pure singlet's gap may differ much. It's probably about twice as large."}}, "starts_relaxed": {"by the learned potential": 60, "by DFT": 24}, "in_ωB97X-D3(BJ)": {"parts": [{"part": "W", "count": 1, "Hirshfeld_charge_e": -0.18, "Hirshfeld_spin": 2.09}, {"part": "S", "count": 1, "distances_Å": {"W–S": 2.138}, "Hirshfeld_charge_e": -0.48, "Hirshfeld_spin": -0.1}, {"part": "Cl", "count": 1, "distances_Å": {"W–Cl": 2.346}, "Hirshfeld_charge_e": -0.33, "Hirshfeld_spin": 0.01}], "angles_degrees": {"Cl–W–S": [180]}, "zero_point_energy_eV": 0.058, "harmonic_wavenumbers_cm⁻¹": "41 42 326 532", "atoms_Å": "W 0.000 0.000 0.000; S -0.982 1.142 1.518; Cl 1.084 -1.245 -1.666"}}], "notes_on_the_results": {"doubts": ["The spin–orbit shift, which is only rough for a transition metal's ions, is 0.36 eV for e⁻ + WSCl → WS⁻ + Cl.", "In the reference determinant of B2GP-PLYP-D3(BJ), WSCl⁺ is a mixture of spins (⟨S²⟩ is 2.20, against 2.00 for a pure triplet), which makes B2GP-PLYP-D3(BJ) less sure.", "The methods disagree on the spin of WSCl⁻: the singlet is lower in r²SCAN-D4, by up to 0.09 eV. The relaxed WSCl⁻ is taken as the triplet in every method.", "The methods disagree on the spin of WS: the quintet is lower in PBE0-D3(BJ) and r²SCAN-D4, by up to 0.31 eV. The relaxed WS is taken as the triplet in every method.", "The methods disagree on the spin of WS: the singlet is lower in r²SCAN-D4, by up to 0.03 eV. The relaxed WS is taken as the triplet in every method.", "In the reference determinant of B2GP-PLYP-D3(BJ), WS is a mixture of spins (⟨S²⟩ is 2.35, against 2.00 for a pure triplet), which makes B2GP-PLYP-D3(BJ) less sure.", "In the reference determinant of B2GP-PLYP-D3(BJ), WS⁺ is a mixture of spins (⟨S²⟩ is 4.07, against 3.75 for a pure quartet), which makes B2GP-PLYP-D3(BJ) less sure.", "The methods disagree on the spin of WS⁻: the sextet is lower in PBE0-D3(BJ) and r²SCAN-D4, by up to 0.14 eV. The relaxed WS⁻ is taken as the quartet in every method.", "In the reference determinant of B2GP-PLYP-D3(BJ), WS⁻ is a mixture of spins (⟨S²⟩ is 4.16, against 3.75 for a pure quartet), which makes B2GP-PLYP-D3(BJ) less sure.", "In the reference determinant of CCSD(T), WSCl⁺ at the neutral's structure is a mixture of spins (⟨S²⟩ is 2.18, against 2.00 for a pure triplet), which makes CCSD(T) and B2GP-PLYP-D3(BJ) less sure."]}, "run_times": ["search over shapes, conformers and spins, with the learned potential OrbMol-v2, 2 runs (2 to 3 atoms): 10 to 13 s each on 4 vCPUs (AMD EPYC).", "ωB97X-D3(BJ) relaxations of a neutral species, with its vibrations, and its single points in four functionals and with spin–orbit coupling, and its ions at that structure, its Hartree–Fock orbitals and its dipole in small fields, in PySCF, 5 runs (1 to 3 atoms): 20 to 798 s each on 4 vCPUs (AMD EPYC).", "CCSD(T) in a quadruple-zeta basis, in PySCF, 9 runs (2 to 3 atoms): 101 to 415 s each on 8 vCPUs (AMD EPYC).", "search over the ions' shapes, conformers and spins, with the learned potential OrbMol-v2 (3 atoms): 26 s on 4 vCPUs (AMD EPYC).", "ωB97X-D3(BJ) relaxations of a cation, with its vibrations, and its single points in four functionals and with spin–orbit coupling, in PySCF, 5 runs (1 to 3 atoms): 10 to 616 s each on 4 vCPUs (AMD EPYC).", "ωB97X-D3(BJ) relaxations of an anion, with its vibrations, and its single points in four functionals and with spin–orbit coupling, in PySCF, 5 runs (1 to 3 atoms): 13 to 856 s each on 4 vCPUs (AMD EPYC).", "CCSD(T) in a quadruple-zeta basis, in PySCF, 9 runs (1 to 2 atoms): 6 to 330 s each on 4 vCPUs (AMD EPYC)."]}